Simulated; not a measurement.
{"formula": "La8Au2Ga", "space_group": "C2/m", "property": "orbital make-up of the electronic states", "method": {"name": "r²SCAN, with Löwdin's projections of the states", "program": "our DFT code", "known_error": "In our tests on 61 crystals, our DFT code and VASP agreed within 0.05 eV on a centre and 1 point on a share nine times in ten, but another choice of orbitals often changes a share by 10 to 60% of itself, and typically moves a centre by 0.1 eV, or by 0.3 for an early metal's d and 0.7 for a metal's p."}, "notes": ["Our DFT code projects the states on free atoms' orbitals, made orthogonal by Löwdin's method, and our own script averages over energy, so counts and shares are approximate.", "A shell's centre is the mean energy of the middle 80% of its filled states, over all its element's atoms, and its marks are the means around their 10% and 90% points. Its count includes its share of the bonds, so a formally empty shell has one too.", "Energies are from the Fermi level, and states are counted down to −12 eV, or −17 for La 5d, Ga 4s and Ga 4p. A shell may have gaps between its marks, so its centre is a mean and needn't be a level. Weight in a distant band can pull a mark far out, and the centre too.", "Densities of states are of both spins, and are converged to about 5%, except beside narrow peaks and in dips. Those at the Fermi level are averaged over about 0.1 eV, so beside a steep edge they take in its tail.", "The rest of the states lies in shells that aren't named, such as most elements' outer s, or in no orbital, as between the atoms. Most metals' empty p shells aren't projected on, so their neighbours' counts and shares take in part of that weight.", "The d shell of La is wide enough to take in part of the neighbours' states, so its weight in the filled states and at the Fermi level can be too high.", "The f shell of La is empty in the free atom, so its count is mixed in from other states, and its weight in the filled states and at the Fermi level depends much on the projection.", "These states are calculated without spin–orbit coupling, which would split Au 5d."], "structure": {"cell": {"a": 19.23, "b": 5.241, "c": 7.287, "beta": 110.51}, "sites": [["La", "4i", 0.0863, 0, 0.4695], ["La", "4i", 0.1713, 0, 0.9992], ["La", "4i", 0.304, 0, 0.6571], ["La", "4i", 0.482, 0, 0.2263], ["Au", "4i", 0.3294, 0, 0.2675], ["Ga", "2a", 0, 0, 0]], "relaxed_in": "r²SCAN", "starting_structure": "a calculated one from the Alexandria database"}, "values": {"filled_shells": {"La 5d": {"electrons_per_atom": 2.3, "centre_eV": -1.27, "lower_mark_eV": -4.3, "upper_mark_eV": -0.2}, "La 4f": {"electrons_per_atom": 0.1, "centre_eV": -1.02, "lower_mark_eV": -4.5, "upper_mark_eV": -0.1}, "Au 5d": {"electrons_per_atom": 9.4, "centre_eV": -4.93, "lower_mark_eV": -5.0, "upper_mark_eV": -4.8}, "Ga 4s": {"electrons_per_atom": 1.2, "centre_eV": -5.96, "lower_mark_eV": -6.1, "upper_mark_eV": -5.0}, "Ga 4p": {"electrons_per_atom": 2.1, "centre_eV": -1.44, "lower_mark_eV": -2.0, "upper_mark_eV": -0.4}}, "states_at_the_fermi_level_per_eV_per_atom": 0.86, "mean_states_per_eV_per_atom_in_ranges_from_the_fermi_level": {"−1.5 to 0 eV": 1.04, "−0.3 to 0 eV": 0.95, "0 to 0.3 eV": 0.85, "0 to 1.5 eV": 1.46}, "shares_at_the_fermi_level_percent": {"La 5d": 70, "La 4f": 9, "Ga 4p": 4, "Au 5d": 1, "the rest": 15}, "states_at_the_fermi_level_per_eV_per_atom_of_its_element": {"La 5d": 0.83, "La 4f": 0.11, "Au 5d": 0.061, "Ga 4s": 0.035, "Ga 4p": 0.41}}, "ground_state": {"method": "r²SCAN", "program": "our DFT code", "energy_above_hull_meV_per_atom": 23, "magnetic_order": "none"}, "notes_on_the_results": {"notes": ["Within 1.5 eV of the Fermi level the density of states, per eV and atom and averaged over about 0.1 eV, is highest (2.35) at the upper end of that range. Within 1.5 eV of the Fermi level it is lowest (0.68) at the lower end of that range."]}, "run_times": {"this_property": ["Our DFT code, r²SCAN single point with density of states (11 atoms, 245 k-points, 1,690-point k-mesh for the density of states): 1.8 min on 16 vCPUs (AMD EPYC)."]}}